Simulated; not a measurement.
{"formula": "ScSiTe3", "space_group": "P-31m", "property": "shifts of the vibrations at Γ with pressure", "method": {"name": "harmonic modes at Γ, from force constants by displacements in r²SCAN+rVV10, in cells with 2% less and more volume, with the shape and atoms relaxed", "program": "The DFT code, with our own scripts for the modes and their slopes", "known_error": "In our tests on 14 insulators without moments, half of 62 measured slopes, all under 10 cm⁻¹ per GPa, were met within 0.4, and nine in ten within 1.1."}, "notes": ["A Grüneisen parameter is −d ln ν/d ln V, and a slope is that times the frequency over the bulk modulus, both at zero pressure and 0 K.", "In our tests, two codes' Grüneisen parameters differed by up to 0.15 for lines above 170 cm⁻¹, and mostly by up to 0.4 for those from 90 to 150, and none under 90 was compared. For a line near 90 cm⁻¹ that pressure softens fast, they were −5.9 and −4.4.", "Polar modes are taken at their transverse frequencies.", "The values leave out spin–orbit coupling.", "The remaining notes are on the crystal's structure and ground state.", "Without spin–orbit coupling, a narrow gap in r²SCAN+rVV10 of a compound of Sb, Te, Hg or Tl can be too wide as well as too narrow.", "With spin–orbit coupling a gap in r²SCAN+rVV10 is usually too narrow, so it needn't be nearer the real one than the gap without."], "structure": {"cell": {"a": 7.023, "c": 7.161}, "sites": [["Sc", "2c", "1/3", "2/3", 0], ["Si", "2e", 0, 0, 0.1596], ["Te", "6k", 0.3433, 0, 0.2591]], "relaxed_in": "r²SCAN+rVV10", "starting_structure": "a guess, made by putting other elements into another crystal's structure, and relaxing or resizing it with learned potentials"}, "values": {"highest_mode_slope_cm-1_per_GPa": 4.5, "highest_mode_gruneisen_parameter": 0.19, "least_gruneisen_parameter_of_modes_from_50_cm-1": -0.1, "modes": [{"frequency_cm-1": 58, "symmetry": "A2g", "allowed_in": "neither Raman nor infrared", "gruneisen_parameter": 0.5, "slope_cm-1_per_GPa": 1.3, "kinetic_energy_and_motion": "Te 87%; turns Si₂Te₆ groups"}, {"frequency_cm-1": 75, "symmetry": "Eu", "allowed_in": "infrared", "gruneisen_parameter": 0.1, "slope_cm-1_per_GPa": 0.2, "kinetic_energy_and_motion": "Te 91%; bends Si₂Te₆ groups"}, {"frequency_cm-1": 81, "symmetry": "Eg", "allowed_in": "Raman", "gruneisen_parameter": 0.2, "slope_cm-1_per_GPa": 0.9, "kinetic_energy_and_motion": "Te 94%; bends Si₂Te₆ groups"}, {"frequency_cm-1": 82, "symmetry": "Eg", "allowed_in": "Raman", "gruneisen_parameter": 0.6, "slope_cm-1_per_GPa": 2.1, "kinetic_energy_and_motion": "Te 92%; turns Si₂Te₆ groups"}, {"frequency_cm-1": 92, "symmetry": "A2u", "allowed_in": "infrared", "gruneisen_parameter": -0.1, "slope_cm-1_per_GPa": -0.5, "kinetic_energy_and_motion": "Te 69%, Si 24%; bends Si₂Te₆ groups"}, {"frequency_cm-1": 102, "symmetry": "A1u", "allowed_in": "neither Raman nor infrared", "gruneisen_parameter": 0.8, "slope_cm-1_per_GPa": 3.5, "kinetic_energy_and_motion": "Te 100%; bends Si₂Te₆ groups"}, {"frequency_cm-1": 108, "symmetry": "Eg", "allowed_in": "Raman", "gruneisen_parameter": 0.5, "slope_cm-1_per_GPa": 2.2, "kinetic_energy_and_motion": "Te 94%; bends Si₂Te₆ groups"}, {"frequency_cm-1": 110, "symmetry": "Eu", "allowed_in": "infrared", "gruneisen_parameter": 0.7, "slope_cm-1_per_GPa": 3.5, "kinetic_energy_and_motion": "Te 98%; bends Si₂Te₆ groups"}, {"frequency_cm-1": 114, "symmetry": "A1g", "allowed_in": "Raman", "gruneisen_parameter": 1.0, "slope_cm-1_per_GPa": 4.9, "kinetic_energy_and_motion": "Te 100%; bends Si₂Te₆ groups"}, {"frequency_cm-1": 148, "symmetry": "A1g", "allowed_in": "Raman", "gruneisen_parameter": 0.4, "slope_cm-1_per_GPa": 2.9, "kinetic_energy_and_motion": "Te 99%; stretches Si–Te symmetrically"}, {"frequency_cm-1": 183, "symmetry": "Eu", "allowed_in": "infrared", "gruneisen_parameter": 0.63, "slope_cm-1_per_GPa": 5.1, "kinetic_energy_and_motion": "Sc 85%, Te 15%; stretches Sc–Te"}, {"frequency_cm-1": 185, "symmetry": "A2g", "allowed_in": "neither Raman nor infrared", "gruneisen_parameter": 0.94, "slope_cm-1_per_GPa": 7.7, "kinetic_energy_and_motion": "Sc 87%; stretches Sc–Te"}, {"frequency_cm-1": 205, "symmetry": "Eg", "allowed_in": "Raman", "gruneisen_parameter": 0.63, "slope_cm-1_per_GPa": 5.7, "kinetic_energy_and_motion": "Sc 89%; stretches Sc–Te"}, {"frequency_cm-1": 210, "symmetry": "A2u", "allowed_in": "infrared", "gruneisen_parameter": 0.39, "slope_cm-1_per_GPa": 3.6, "kinetic_energy_and_motion": "Si 45%, Te 31%, Sc 25%; stretches Si–Te symmetrically"}, {"frequency_cm-1": 264, "symmetry": "A2u", "allowed_in": "infrared", "gruneisen_parameter": 0.34, "slope_cm-1_per_GPa": 4.0, "kinetic_energy_and_motion": "Sc 59%, Si 25%, Te 16%; stretches Sc–Te"}, {"frequency_cm-1": 356, "symmetry": "Eg", "allowed_in": "Raman", "gruneisen_parameter": 0.22, "slope_cm-1_per_GPa": 3.5, "kinetic_energy_and_motion": "Si 88%; stretches Si–Te antisymmetrically"}, {"frequency_cm-1": 357, "symmetry": "Eu", "allowed_in": "infrared", "gruneisen_parameter": 0.27, "slope_cm-1_per_GPa": 4.2, "kinetic_energy_and_motion": "Si 87%; stretches Si–Te antisymmetrically"}, {"frequency_cm-1": 518, "symmetry": "A1g", "allowed_in": "Raman", "gruneisen_parameter": 0.19, "slope_cm-1_per_GPa": 4.5, "kinetic_energy_and_motion": "Si 99%; stretches Si–Si"}], "bulk_modulus_GPa": 23, "percent_change_of_axes_for_1_percent_of_volume": {"a": 0.15, "c": 0.7}}, "ground_state": {"method": "r²SCAN+rVV10", "program": "dft", "energy_above_hull_meV_per_atom": 0, "magnetic_order": "none"}, "notes_on_the_results": {"notes": ["A separate calculation of its harmonic spectrum, by frozen waves, found no imaginary mode at its own wavevectors."]}, "run_times": {"this_property": ["r²SCAN+rVV10 relaxation in a fixed cell, 5 runs (10 atoms, 150 k-points): from 7 s (1 step) to 15 s (5 steps) on 16 vCPUs (AMD EPYC), summing to 58 s.", "r²SCAN+rVV10 finite-difference Γ-point phonons with their ground state, 4 runs (10 atoms): from 49 s (81 k-points) to 2.5 min (7×7×7 k-mesh) on 16 vCPUs (AMD EPYC), summing to 7.9 min.", "Together these used 2.4 vCPU-hours."]}}